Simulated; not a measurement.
{"formula": "PtN2", "space_group": "Pa-3", "property": "surface energy and band edges", "of": {"face": "(1 0 0)", "termination": "N, with Pt at 0.41 Å beneath it as cut"}, "method": {"name": "r²SCAN on a slab, with HSE06 for the band edges that are marked so", "program": "dft", "known_error": "In our tests on ten faces, ionisation energies were on average 0.4 eV off in HSE06 and 0.8 in r²SCAN, and up to 1.1 and 1.7 too low (MgO), and seven faces' affinities 0.3 and 0.4 eV off on average, and up to 0.9 and 1.2; the surface energy is untested."}, "notes": ["The band edges given are the crystal's own.", "The surface stress is rough: in our test on one face of a metal, it went from 0.8 to 1.9 N/m with the mesh and the thickness.", "The cut breaks 17.2 Pt–N (2.08 Å) bonds per nm², for the two new faces together.", "The slab is bare and stoichiometric. A learned potential (PET-OMat) chose its cut and starting positions, from which r²SCAN relaxed it, with its middle held. A reconstruction may have been missed.", "The values leave out spin–orbit coupling.", "The remaining notes are on the crystal's structure and ground state.", "The gap in r²SCAN is typically 20 to 30% too narrow, by our tests."], "caution": "Some of these results are doubtful; see the notes after them.", "structure": {"cell": {"a": 4.82}, "sites": [["Pt", "4a", 0, 0, 0], ["N", "8c", 0.4151, 0.4151, 0.4151]], "relaxed_in": "r²SCAN", "starting_structure": "a calculated one from the Open Quantum Materials Database", "slab": {"atoms": 60, "thickness_A": 24.1, "surface_cell": {"a": 4.82, "b": 4.82, "gamma": 90.0}}}, "values": {"surface_energy_J_per_m2": 2.42, "ionisation_energy_eV": 5.62, "electron_affinity_eV": 3.96, "ionisation_energy_hse06_eV": 5.97, "electron_affinity_hse06_eV": 3.51, "work_function_eV": 4.77, "gap_at_face_eV": 0.0, "tensile_surface_stress_averaged_over_directions_N_per_m": 0.5, "outer_atoms_move_out_from_slab_middle_A": {"N": -0.01}}, "ground_state": {"method": "r²SCAN", "program": "dft", "energy_above_hull_meV_per_atom": 359, "magnetic_order": "none"}, "notes_on_the_results": {"notes": ["The face has states of its own at the Fermi level. Moments or a larger reconstruction could open a gap and lower the energy.", "HSE06 was run on a mesh that is coarse for a slab with no gap, so its band edges are less sure.", "The remaining notes are on the crystal's structure and ground state.", "Learned potentials relaxed some other structures of this formula and put them higher, and DFT didn't calculate them, so one may still be lower."]}, "run_times": {"this_property": ["The learned potential PET-OMat, first guess at the structure, which DFT may not use (12 atoms): 7 s on 4 vCPUs (AMD EPYC).", "The learned potential PET-OMat, screening and relaxations of candidate slabs, 3 runs (at most 128 atoms): from 1.8 min (1 face) to 14 min (9 faces) on 16 vCPUs (AMD EPYC), summing to 19 min.", "r²SCAN single point, 4 runs: from 10 s (12 atoms, 120 k-points) to 3.0 min (96 atoms, 10 k-points, cell with vacuum) on 4 vCPUs (Intel Xeon), summing to 5.2 min.", "r²SCAN single point, 2 runs (cell with vacuum): 6 s (60 atoms, 144 k-points) and 10 s (96 atoms, 72 k-points) on one H100 GPU.", "r²SCAN single point, 4 runs: from 8 s (12 atoms, 2,016 k-points) to 1.9 min (60 atoms, 72 k-points, cell with vacuum) on 16 vCPUs (AMD EPYC), summing to 4.5 min.", "r²SCAN relaxation in a fixed cell, 2 runs (cell with vacuum): 80 s (60 atoms, 8 k-points, 8 steps) and 2.8 min (36 atoms, 64 k-points, 5 steps) on 4 vCPUs (AMD EPYC).", "r²SCAN relaxation in a fixed cell, 2 runs (60 atoms, cell with vacuum): 6 s (64 k-points, 5 steps) and 6 s (32 k-points, 6 steps) on one H100 GPU.", "r²SCAN relaxation in a fixed cell, 3 runs (cell with vacuum): from 18 s (36 atoms, 16 k-points, 8 steps) to 1.7 min (48 atoms, 48 k-points, 8 steps) on 16 vCPUs, summing to 3.5 min.", "r²SCAN single point with band energies (60 atoms, 144 k-points, bands at 28 k-points, cell with vacuum): 4.8 min on 16 vCPUs (AMD EPYC).", "r²SCAN single point with band energies (12 atoms, 54 k-points, bands at 1 k-point): 5 s on 4 vCPUs (Intel Xeon Platinum 8259CL).", "HSE06 single point with band energies (12 atoms, 5×5×5 k-mesh, bands at 2 k-points): 22 s on 16 vCPUs (AMD EPYC).", "r²SCAN single point with band energies (12 atoms, 5×5×5 k-mesh, bands at 1 k-point): 5 s on 4 vCPUs (AMD EPYC).", "r²SCAN single point, 2 runs: 8 s (12 atoms, 120 k-points) and 34 s (36 atoms, 25 k-points, cell with vacuum) on 4 vCPUs (AMD EPYC).", "r²SCAN single point, 4 runs (cell with vacuum): from 17 s (48 atoms, 15 k-points) to 3.3 min (72 atoms, 96 k-points) on 16 vCPUs (AMD EPYC), summing to 7.3 min.", "HSE06 single point, 2 runs (cell with vacuum): 1.9 min (36 atoms, 25 k-points) and 2.5 min (48 atoms, 15 k-points) on 16 vCPUs (AMD EPYC).", "r²SCAN relaxation in a fixed cell (72 atoms, 48 k-points, cell with vacuum, 8 steps): 4.4 min on 16 vCPUs (AMD EPYC).", "Together these used 14 vCPU-hours and 29 s of an H100.", "These runs were for 3 cuts of its faces together."]}}